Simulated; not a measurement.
{"formula": "CsNa3PbO4", "space_group": "P-1", "property": "relaxed structure and formation energy", "method": {"name": "r²SCAN", "program": "our DFT code", "known_error": "On oxides and halides in our tests, it missed measured formation enthalpies by 0.07 eV per atom and volumes by 1% on average. Its competing phases and elements may have used any of our builds. Put on one zero, their energies agreed within 0.13 meV per atom in nine of ten, but about one magnetic run in fifty ended in another state."}, "notes": ["A learned potential took the relaxation's first steps, and DFT finished it. No distortion of lower symmetry was looked for, except any that an order of spins or orbitals brings, so the crystal may be unstable against one.", "The values with spin–orbit coupling rest on a further run, with no atom moved. All the others leave it out. In our tests on six compounds, our DFT code and VASP differed by 0.01 eV per atom on average in the coupling's effect on the formation energy.", "The hull is built from a list of measured and predicted phases of these elements, in the same method. Most of those were relaxed by a learned potential and then loosely by DFT, which in a few left the potential's cell as it was.", "Without spin–orbit coupling, which lowers free atoms of Tl, Pb, Bi and Po, the cohesive energy is too high.", "A label such as Cs1 counts that element's sites, in the structure's order.", "The formation energy is relative to bcc Cs, bcc Na, fcc Pb and O₂ molecules.", "Our list of phases has no other structure of this formula, so none was compared.", "The gap in r²SCAN is typically 20 to 30% too narrow, by our tests."], "values": {"formation_energy_eV_per_atom": -1.43, "energy_above_hull_meV_per_atom": 0, "cohesive_energy_eV_per_atom": 3.44, "band_gap_eV": 2.06, "gap_is_direct": true, "least_direct_gap_eV": 2.06, "density_g_per_cm3": 4.84, "volume_Å3_per_atom": 18.04, "magnetic_order": "none", "formation_energy_with_spin_orbit_eV_per_atom": -1.411, "band_gap_with_spin_orbit_eV": 2.06, "least_direct_gap_with_spin_orbit_eV": 2.06, "dimensions_of_bonding": 3, "is_polar": false, "nearest_neighbours_Å": {"Pb–O": 2.07, "Na–O": 2.24, "Cs–O": 3.08}, "neighbours": {"Cs1": "8 O at 3.12 to 3.38 Å [CsO₈ cube]", "Cs2": "8 O at 3.08 to 3.64 Å and 6 Na at 3.49 to 3.65 Å [2 more O at 3.99 to 4.09 Å]", "Na1, Na2, Na3, Na5 and Na6": "4 O at 2.24 to 2.47 Å [NaO₄, with angles of 83 to 124°]", "Na4": "4 O (1 at 2.25, 2 at 2.32 and 1 at 2.37 Å) [NaO₄, with angles of 94 to 118°]", "Pb1 and Pb2": "4 O at 2.07 to 2.10 Å [PbO₄, with angles of 99 to 117°]", "O1, O2, O3, O4, O5, O7 and O8": "1 Pb at 2.08 to 2.10 Å, 3 Na at 2.24 to 2.47 Å and 2 Cs at 3.08 to 3.38 Å", "O6": "1 Pb at 2.07 Å, 3 Na (1 at 2.30, 1 at 2.32 and 1 at 2.37 Å) and 2 Cs at 3.23 and 3.64 Å"}, "shortest_distances_of_other_pairs_Å": {"Na–Na": 3.11, "Na–Pb": 3.12, "Cs–Cs": 3.65, "Cs–Pb": 3.67}, "lowest_mixture_of_other_formulas": [{"formula": "Na6PbO5", "space_group": "I4mm", "share_of_atoms": 0.5, "formation_energy_eV_per_atom": -1.433, "structure_is_from": "the Materials Project"}, {"formula": "Cs4PbO4", "space_group": "P2_1/c", "share_of_atoms": 0.25, "formation_energy_eV_per_atom": -1.359, "structure_is_from": "the Materials Project"}, {"formula": "Na2PbO3", "space_group": "C2/c", "share_of_atoms": 0.25, "formation_energy_eV_per_atom": -1.494, "structure_is_from": "the Materials Project"}], "energy_above_that_mixture_meV_per_atom": 0}, "measured": ["Measured at 293 K: a = 6.759 Å, b = 8.722 Å, c = 11.652 Å, α = 82.30°, β = 76.12° and γ = 79.27° (Revue de Chimie Minerale 24, 96, 1987; COD 1518197). The relaxed volume is 0.5% smaller. In the measured cell, the relaxed fractional coordinates put every atom within 0.08 Å of its measured place.", "Measured: volume 18.12 Å³/atom (293 K, diffraction)."], "structure": {"cell": {"a": 6.757, "b": 8.701, "c": 11.625, "alpha": 82.3, "beta": 76.21, "gamma": 79.28}, "sites": [["Cs", "2i", 0.0022, 0.3821, 0.381], ["Cs", "2i", 0.0389, 0.1412, 0.1249], ["Na", "2i", 0.1798, 0.948, 0.3935], ["Na", "2i", 0.1876, 0.4453, 0.8966], ["Na", "2i", 0.195, 0.1806, 0.647], ["Na", "2i", 0.4296, 0.0446, 0.8768], ["Na", "2i", 0.4598, 0.5687, 0.3743], ["Na", "2i", 0.4748, 0.3227, 0.1154], ["Pb", "2i", 0.1735, 0.7058, 0.1481], ["Pb", "2i", 0.4425, 0.7967, 0.6317], ["O", "2i", 0.1358, 0.201, 0.8512], ["O", "2i", 0.1681, 0.7113, 0.3273], ["O", "2i", 0.1804, 0.9403, 0.5922], ["O", "2i", 0.1846, 0.4879, 0.0895], ["O", "2i", 0.3432, 0.6134, 0.7561], ["O", "2i", 0.372, 0.8411, 0.0322], ["O", "2i", 0.3809, 0.334, 0.5051], ["O", "2i", 0.3895, 0.1106, 0.2735]], "relaxed_in": "r²SCAN", "before_relaxation": {"source": "a measured one from the Crystallography Open Database", "space_group": "P-1", "cell": {"a": 6.759, "b": 8.722, "c": 11.652, "alpha": 82.3, "beta": 76.12, "gamma": 79.27}, "sites": [["Cs", "2i", 0.006, 0.3828, 0.3806], ["Cs", "2i", 0.0412, 0.1424, 0.1257], ["Na", "2i", 0.186, 0.9465, 0.3951], ["Na", "2i", 0.1905, 0.4428, 0.8971], ["Na", "2i", 0.1977, 0.1769, 0.6464], ["Na", "2i", 0.4295, 0.0436, 0.8758], ["Na", "2i", 0.4593, 0.5701, 0.3729], ["Na", "2i", 0.4818, 0.3292, 0.1128], ["Pb", "2i", 0.1723, 0.7083, 0.1484], ["Pb", "2i", 0.4387, 0.794, 0.6331], ["O", "2i", 0.1374, 0.2007, 0.8495], ["O", "2i", 0.1691, 0.7131, 0.3229], ["O", "2i", 0.1771, 0.9355, 0.5949], ["O", "2i", 0.1913, 0.4919, 0.0899], ["O", "2i", 0.3342, 0.6129, 0.7543], ["O", "2i", 0.3758, 0.8399, 0.0352], ["O", "2i", 0.3815, 0.3314, 0.5055], ["O", "2i", 0.397, 0.1106, 0.2749]]}}, "notes_on_the_results": {"notes": ["Through their 4 O, Na1 and Na4 each share edges with 2 Na, and corners with 4 Na (Na–O–Na 96 to 155°) and 4 Pb. Through their 4 O, Na2, Na3, Na5 and Na6 each share edges with 1 Na and 1 Pb, and corners with 6 Na (Na–O–Na 92 to 158°) and 2 Pb. Through its 4 O, each Pb shares edges with 2 Na, and corners with 8 Na. That count leaves out Cs.", "The relaxed crystal is itself among the listed phases, one from the Materials Project, and the Materials Project or the COD lists a sample in its space group.", "No moments survive from a start with parallel spins.", "The band gap is direct, at Γ."]}, "run_times": {"relaxation_and_ground_state": ["The learned potential PET-MAD, first guess at the structure, which DFT may not use (36 atoms): 14 s on 4 vCPUs (Intel Xeon).", "Our DFT code, r²SCAN single point, 3 runs (36 atoms): from 8 s (12 k-points) to 21 s (72 k-points) on 16 vCPUs (AMD EPYC), summing to 48 s.", "Our DFT code, r²SCAN relaxation (36 atoms, 18 k-points, 5 steps): 15 s on 16 vCPUs (AMD EPYC).", "Our DFT code, r²SCAN single point with band energies, 2 runs (36 atoms, 18 k-points): 11 s (bands at 7 k-points) and 30 s (bands at 94 k-points) on 16 vCPUs (AMD EPYC).", "Our DFT code, r²SCAN+SOC single point with band energies (36 atoms, 12 k-points, bands at 13 k-points): 38 s on 16 vCPUs (AMD EPYC).", "Together these used 39 vCPU-minutes."]}}